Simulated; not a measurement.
{"formula": "CuSbTe", "space_group": "P2_13", "property": "Mössbauer parameters", "of": {"nucleus": "121Sb"}, "method": {"name": "r²SCAN", "program": "dft", "known_error": "In our tests its isomer shifts missed 16 measured ones by 0.5 mm/s on average, and its quadrupole couplings missed 83 measured ones of various elements, three of them Sb's, by 10% in the median."}, "notes": ["The parameters are for atoms at rest. Velocities are for the γ ray of 37.13 keV. The coupling is eQVzz, for the ground level's tabulated quadrupole moment Q of −543 mb (Stone, IAEA, INDC(NDS)-0833, 2021).", "The isomer shift is against InSb, from the density at the nucleus by a straight line that is fitted to the measured shifts of 16 sites. In our tests that line put InSb itself at +0.47 mm/s, and not at zero. How well it ranks similar crystals hasn't been tested.", "Spin–orbit coupling is left out, which can move the gradients at and beside Sb and Te. In our tests it moved some heavy elements' by next to nothing, and Bi's in Bi₂Se₃ by over half."], "caution": "The crystal's structure or ground state is in some doubt; see the notes after the results.", "structure": {"cell": {"a": 6.55}, "sites": [["Cu", "4a", 0.002, 0.002, 0.002], ["Sb", "4a", 0.6279, 0.6279, 0.6279], ["Te", "4a", 0.3751, 0.3751, 0.3751]], "relaxed_in": "r²SCAN", "starting_structure": "a calculated one from the Alexandria database"}, "values": {"sites": {"Sb": {"isomer_shift_mm_per_s": -3.08, "quadrupole_coupling_mm_per_s": -8.6, "Vzz_1e21_V_per_m2": 19.6, "asymmetry": 0, "Vzz_axis": "along ⟨111⟩ (towards a neighbouring Te)"}}}, "ground_state": {"method": "r²SCAN", "program": "dft", "energy_above_hull_meV_per_atom": 110, "magnetic_order": "none"}, "notes_on_the_results": {"notes": ["By Löwdin's projections, Sb's valence shell holds 1.87 s and 3.26 p electrons, of which the p orbital along the axis of Vzz holds 0.90 electrons, and the two across it 1.18 each on average. These counts move charge from anions to cations, so they compare only between sites with like neighbours, and to about 0.03 electron. In our tests such counts followed large changes of a gradient, but not always those of about 10%. In a few test crystals an s electron was worth about −19 mm/s of shift, and a p electron +1.", "The remaining notes are on the crystal's structure and ground state.", "The crystal lies 110 meV per atom above another structure of this formula, one built by analogy with a form of CuAsTe, in space group Pnma."]}, "run_times": {"this_property": ["r²SCAN single point with electric field gradients, 2 runs (12 atoms): 28 s (686 k-points) and 33 s (432 k-points) on 4 vCPUs (AMD EPYC).", "r²SCAN single point (12 atoms, 432 k-points): 31 s on 4 vCPUs (AMD EPYC).", "Together these used 6.1 vCPU-minutes."]}}